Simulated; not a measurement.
{"formula": "Cs2TiCl6", "space_group": "Fm-3m", "property": "band gap under pressure", "method": {"name": "r²SCAN+rVV10, from cells of slightly less and more volume with the shape and atoms relaxed, at 0 K", "program": "dft", "known_error": "In our tests of r²SCAN on nine mostly stiff crystals without moments, the gap's dE/d ln V was on average 1.0 eV from the measured one and its dE/dP 7 meV per GPa, though a soft crystal's error per GPa can be many times that."}, "notes": ["The remaining notes are on the crystal's structure and ground state.", "The gap of a halide in r²SCAN+rVV10 is typically 25 to 35% too narrow, by our tests."], "caution": "Some of these results are doubtful; see the notes after them.", "values": {"gap_slope_with_pressure_meV_per_GPa": -28.8, "gap_slope_with_log_volume_eV": 0.46, "least_direct_gap_slope_with_log_volume_eV": 0.41, "hydrostatic_bulk_modulus_GPa": 16.0}, "structure": {"cell": {"a": 10.149}, "sites": [["Cs", "8c", 0.25, 0.25, 0.25], ["Ti", "4a", 0, 0, 0], ["Cl", "24e", 0.2318, 0, 0]], "relaxed_in": "r²SCAN+rVV10", "starting_structure": "a measured one from the Crystallography Open Database"}, "ground_state": {"method": "r²SCAN+rVV10", "program": "dft", "energy_above_hull_meV_per_atom": 0, "band_gap_eV": 2.52, "magnetic_order": "none"}, "notes_on_the_results": {"notes": ["With 2% less and more volume (steps of 0.02 in ln V), and the shape and atoms relaxed, the pressure changes by +0.34 and −0.30 GPa, which is a bulk modulus of 16.0 GPa.", "The r²SCAN+rVV10 gap changes by −9 meV when squeezed and by +9 meV when stretched, so dE/d ln V is 0.46 eV and dE/dP is −28.8 meV per GPa.", "The least direct gap changes by −8 meV when squeezed and by +8 meV when stretched, so its dE/d ln V is 0.41 eV and its dE/dP is −25.5 meV per GPa.", "A slope of under 1 eV in the volume is within the method's error, so even its sign is unsure."]}, "run_times": {"this_property": ["r²SCAN+rVV10 relaxation in a fixed cell, 3 runs (9 atoms, 6×6×6 k-mesh): from 5 s (1 step) to 11 s (3 steps) on 16 vCPUs (AMD EPYC), summing to 27 s.", "r²SCAN+rVV10 single point with band energies, 3 runs (9 atoms, 4×4×4 k-mesh, bands at 8 k-points): 6 s each on 4 vCPUs (AMD EPYC), summing to 18 s.", "Together these used 8.4 vCPU-minutes."]}}